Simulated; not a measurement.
{"formula": "CaFe2Al3", "space_group": "Cmcm", "property": "orbital make-up of the electronic states", "method": {"name": "r²SCAN, with Löwdin's projections of the states", "program": "our DFT code", "known_error": "In our tests on 61 crystals, our DFT code and VASP agreed within 0.05 eV on a centre and 1 point on a share nine times in ten, but another choice of orbitals often changes a share by 10 to 60% of itself, and typically moves a centre by 0.1 eV, or by 0.3 for an early metal's d and 0.7 for a metal's p."}, "notes": ["Our DFT code projects the states on free atoms' orbitals, made orthogonal by Löwdin's method, and our own script averages over energy, so counts and shares are approximate.", "A shell's centre is the mean energy of the middle 80% of its filled states, over all its element's atoms, and its marks are the means around their 10% and 90% points. Its count includes its share of the bonds, so a formally empty shell has one too.", "Energies are from the Fermi level, and states are counted down to −12 eV, or −17 for Al 3p. A shell may have gaps between its marks, so its centre is a mean and needn't be a level. Weight in a distant band can pull a mark far out, and the centre too.", "Densities of states are of both spins, and are converged to about 5%, except beside narrow peaks and in dips. Those at the Fermi level are averaged over about 0.1 eV, so beside a steep edge they take in its tail.", "The rest of the states lies in shells that aren't named, such as most elements' outer s, or in no orbital, as between the atoms. Most metals' empty p shells aren't projected on, so their neighbours' counts and shares take in part of that weight.", "The empty d shell of Ca is projected on for the shares, and not for the counts.", "The d shell of Ca is wide enough to take in part of the neighbours' states, so its weight at the Fermi level can be too high.", "The remaining notes are on the crystal's structure and ground state.", "r²SCAN puts the magnetic metals Cr, Fe and Co too low in energy beside many of their compounds, so one that has been made can seem unstable, most of all where that element is among its competing phases.", "r²SCAN can give a metal moments that are too large, or that the real one lacks, and can choose the wrong order."], "caution": "The crystal's structure or ground state is in some doubt; see the notes after the results.", "values": {"filled_shells": {"Fe 3d": {"electrons_per_atom": 6.9, "centre_eV": -2.29, "lower_mark_eV": -4.0, "upper_mark_eV": -0.7}, "Al 3p": {"electrons_per_atom": 2.6, "centre_eV": -2.95, "lower_mark_eV": -6.5, "upper_mark_eV": -0.7}}, "states_at_the_fermi_level_per_eV_per_atom": 0.42, "mean_states_per_eV_per_atom_in_ranges_from_the_fermi_level": {"−1.5 to 0 eV": 0.76, "−0.3 to 0 eV": 0.49, "0 to 0.3 eV": 0.49, "0 to 1.5 eV": 0.48}, "shares_at_the_fermi_level_percent": {"Fe 3d": 56, "Al 3p": 25, "Ca 3d": 11, "the rest": 8}, "states_at_the_fermi_level_per_eV_per_atom_of_its_element": {"Ca 3d": 0.27, "Fe 3d": 0.71, "Al 3p": 0.21}}, "structure": {"cell": {"a": 9.998, "b": 8.32, "c": 5.063}, "sites": [["Ca", "4c", 0, 0.1595, 0.25], ["Fe", "8e", 0.2876, 0, 0], ["Al", "4c", 0, 0.5483, 0.25], ["Al", "8g", 0.2013, 0.7653, 0.25]], "relaxed_in": "r²SCAN", "starting_structure": "a calculated one from the Alexandria database"}, "ground_state": {"method": "r²SCAN", "program": "our DFT code", "energy_above_hull_meV_per_atom": 77, "magnetic_order": "antiferromagnetic"}, "notes_on_the_results": {"notes": ["Within 1.5 eV of the Fermi level the density of states, per eV and atom and averaged over about 0.1 eV, is highest (1.01) at −1.00 eV. Within 1.5 eV of the Fermi level it is lowest (0.35) at +1.20 eV.", "The remaining notes are on the crystal's structure and ground state.", "In its magnetic order, a distortion strains the crystal by up to 0.5% and shifts atoms by up to 0.01 Å, which is averaged out in the structure that is given."]}, "run_times": {"this_property": ["Our DFT code, r²SCAN single point with density of states, 2 runs (24 atoms, 126 k-points, 715-point k-mesh for the density of states, spin-polarised): 95 s to 1.7 min each on 16 vCPUs (AMD EPYC).", "Of these, the runs added for the analysis of the shells (methods run: r²SCAN) used 25 vCPU-minutes.", "Of these, the runs added for the analysis of the Fermi level (methods run: r²SCAN) used 28 vCPU-minutes.", "A calculation may also rest on runs that weren't added for it."]}}